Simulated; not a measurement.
{"formula": "NiGe", "space_group": "P6/mmm", "property": "optical response and colour of a metal", "method": {"name": "r²SCAN", "program": "dft", "known_error": "In our tests on 21 metals, its reflectance near 633 nm missed the measured one by 4 percentage points in the median, but by 19 to 28 in copper, TiN and AuAl₂, and in an earlier test by 38 in VN."}, "notes": ["The spectrum is that of independent particles, without local fields or spin–orbit coupling. The free electrons' damping isn't calculated, but taken as 0.1 eV. The transitions between bands are smeared by 0.1 eV, and their lifetimes, which would smooth peaks and dips, are left out.", "A reflectance is a flat surface's at normal incidence, and the colour is that of its mirror reflection in daylight. They and ε are means over polarisations. The film is free-standing and has that mean ε, and the sunlight is AM1.5G. The sphere is far smaller than the wavelength, and a value for a range is a mean over photon energy. The dip is the lowest clear local minimum from 390 to 750 nm, and its place is only rough.", "The lowest plasmon is taken as the first energy at which ε₁ rises through zero with an ε₂ under 2, or under 5 if that zero is sharp. The strongest peak of energy loss can lie far higher. Over 8 eV ε₁ often grazes zero, so the plasmon can be many eV wide, and another zero could have counted. Its energy hasn't been tested against measurement."], "structure": {"cell": {"a": 4.959, "c": 3.919}, "sites": [["Ni", "3f", 0.5, 0, 0], ["Ge", "1a", 0, 0, 0], ["Ge", "2d", "1/3", "2/3", 0.5]], "relaxed_in": "r²SCAN", "starting_structure": "a calculated one from the Open Quantum Materials Database"}, "values": {"unscreened_plasma_energy_of_free_electrons_eV": 5.02, "least_unscreened_plasma_energy_over_polarisations_eV": 4.03, "polarisation_of_plasmon_and_onset": "along c", "lowest_plasmon_eV": 18.53, "interband_onset_eV": null, "reflectance_percent": {"450 nm": 43, "550 nm": 55, "633 nm": 63, "650 nm": 64}, "permittivity_at_633_nm": {"ε1": -7.7, "ε2": 16}, "dip_in_reflectance": {"wavelength_nm": 400, "reflectance_percent": 33}, "interband_ε2": {"0.5 eV": 90, "0.75 eV": 42, "1 eV": 27, "1.25 eV": 22, "1.5 eV": 22, "2 eV": 15, "3 eV": 7.2, "5 eV": 11}, "plasmonic_quality_−ε1/ε2_at_633_nm": 0.48, "colour_CIELAB": {"L*": 79, "a*": 1, "b*": 14, "C*": 14}, "sunlight_absorbed_by_an_opaque_piece_percent": 38, "daylight_through_a_10_nm_film_percent": 33, "width_of_hyperbolic_range_eV": 0.0, "absorption_of_a_small_sphere_in_water_um2_per_um3": {"400 to 700 nm": 22, "700 to 1350 nm": 4.6}, "mean_interband_ε2_from_800_to_2500_nm": 35}, "ground_state": {"method": "r²SCAN", "program": "dft", "energy_above_hull_meV_per_atom": 95, "magnetic_order": "none"}, "notes_on_the_results": {"notes": ["The free electrons' plasma energy is 5.02 eV (4.0 across c and 6.6 along c). The plasmon is given for light polarised along c, where the crystal conducts best. That polarisation's ε₁ first rises through zero at 3.07 eV, but with an ε₂ of 6.3 that is too damped to count as a plasmon. The lowest zero that is sharp, or has little loss, is the plasmon at 18.53 eV.", "Up to 8 eV, the mean ε₂ of the transitions between bands has a local peak of 15 at 4.0 eV. For light polarised along c, the ε₂ of the transitions between bands is already over 1 at 0.3 eV, the lowest energy that is looked at, so no onset is given. A clear window, in which it stays under 1 just above the plasmon, is looked for only where the plasmon lies under 5 eV.", "At 633 nm, by axis, ε is −5.6 + 18i across c and −12 + 11i along c. Depending on the polarisation, it reflects 59% across c and 70% along c, a contrast of 11 points.", "Between 0.5 and 5 eV, a small sphere of it in water absorbs with its most prominent peak at 2.88 eV, where its cross-section for each volume is 32 μm² per μm³ and ε is −3.4 + 5.9i for the polarisation that absorbs most. By 5 eV that cross-section has risen further, to 45. The sphere's plasmon needs ε₁ near −3.5 and a small ε₂.", "From 4.35 eV to 5.25 eV, ε₁ is negative for one polarisation and positive for another, and that is the widest of several such stretches. But to count as hyperbolic it has to be larger in size than ε₂ in both, and no such range is 0.05 eV wide. Within that stretch it comes nearest at 4.76 eV, where ε is −2.3 + 12i across c and 1.4 + 8.4i along c.", "The remaining notes are on the crystal's structure and ground state.", "The crystal lies 95 meV per atom above another structure of this formula, a measured one (COD 9008935) in space group Pnma."]}, "run_times": {"this_property": ["r²SCAN single point with independent-particle optics (6 atoms, 891 k-points, 42 empty bands): 4.9 min on 4 vCPUs (AMD EPYC)."]}}